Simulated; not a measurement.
{"formula": "PuSb", "space_group": "P4/mmm", "property": "magnetic ground state among collinear orders", "method": {"name": "r²SCAN+rVV10", "program": "dft", "known_error": "On compounds of Ce, Yb and the actinides in our tests, it told rightly whether a magnet has a net moment or is an antiferromagnet in 29 of 41, and gave moments to 30 of 43 that have no magnetic order."}, "notes": ["The moments are spins alone, and a site's is that within a sphere whose radius is about 0.4 of its atom's shortest bond.", "The values with spin–orbit coupling rest on a further run, with no atom moved and the spins started along c. All the others leave it out. A small change in an actinide's spin doesn't show that the coupling matters little.", "The polarisation is averaged over about 0.1 eV.", "A partly filled 5f shell has several states in r²SCAN, and a calculation can end in one that is up to 0.1 eV per atom above the lowest, with another gap and another ranking of the magnetic orders. In our tests, r²SCAN's volumes for metals with moments on plutonium ran from 6% too small to 10% too large. An order of the 5f electrons can distort a crystal far more here than it really does: in our tests it strained a cubic one by 3.5%.", "The moments on plutonium are the spins alone, without the orbital moment, which opposes the spin and is usually as large or larger. The real moments on plutonium, and their order, may be quite different, and in many such metals they vanish. With five 5f electrons plutonium's real moment is about 1 μB at most, and with six it is zero, so a larger spin here doesn't mean a larger real moment.", "DFT can miss strong correlation in the 5f bands of plutonium, so the real states at the Fermi level may be quite different.", "r²SCAN+rVV10 can give a metal moments that are too large, or that the real one lacks, and can choose the wrong order."], "caution": "Some of these results are doubtful; see the notes after them.", "structure": {"cell": {"a": 4.089, "c": 3.206}, "sites": [["Pu", "1a", 0, 0, 0], ["Sb", "1d", 0.5, 0.5, 0.5]], "relaxed_in": "r²SCAN+rVV10", "starting_structure": "a calculated one from the Materials Project"}, "values": {"magnetic_order": "ferromagnetic", "kind_of_order_is_decided_in_this_method": false, "net_moment_μB_per_formula_unit": 5.75, "magnetisation_T": 1.25, "site_moments_μB": {"Pu": 5.35, "Sb": -0.13}, "spin_polarisation_at_fermi_level_percent": 89, "with_spin_orbit": {"sizes_of_spin_moments_μB": {"Pu": 5.15}, "net_spin_moment_μB_per_formula_unit": 5.56}, "without_it_on_the_same_k_points": {"sizes_of_spin_moments_μB": {"Pu": 5.34}, "net_spin_moment_μB_per_formula_unit": 5.72}, "list_of_orders_from_another_structure_or_filling": [{"order": "spins opposed in none of the Pu–Pu pairs at 3.60 Å and all at 4.13 Å", "energy_meV_per_magnetic_atom": -17.7}, {"order": "spins opposed in none of the Pu–Pu pairs at 3.60 Å and half at 4.13 Å", "energy_meV_per_magnetic_atom": -7.9}, {"order": "parallel spins", "energy_meV_per_magnetic_atom": 0}, {"order": "spins opposed in half of the Pu–Pu pairs at 3.60 Å and none at 4.13 Å", "energy_meV_per_magnetic_atom": 59}, {"order": "spins opposed in all of the Pu–Pu pairs at 3.60 Å and all at 4.13 Å", "energy_meV_per_magnetic_atom": 244}]}, "measured": ["Measured on PuSb (Fm-3m): net moment 0.335 μB/atom (by magnetisation measurements).", "Measured on PuSb (Fm-3m): ordered moment 0.75 μB (single crystal, for Pu, neutron diffraction).", "Measured on PuSb (Fm-3m): ordered moment 0.63 μB (for Pu).", "Measured on PuSb (Fm-3m): ordered moment 0.75 μB (for Pu, at a low temperature, by neutron diffraction, on a single crystal).", "Measured on PuSb (Fm-3m): saturation moment per atom 0.335 μB (magnetization along the easy [100] axis).", "Measured on PuSb (Fm-3m): saturation moment per atom 0.34 μB (single crystal, 5 K, SQUID magnetization)."], "ground_state": {"method": "r²SCAN+rVV10", "program": "dft", "energy_above_hull_meV_per_atom": 39}, "notes_on_the_results": {"notes": ["By their coarse meshes of k-points, the list's energies can be several meV off.", "The runs in the list of orders had another structure, spin state or filling of the orbitals than the ground state, so their energies don't measure the coupling of its spins.", "The crystal's relaxation moved far from the starting structure.", "The crystal lies 39 meV per atom above another structure of this formula, a measured one (COD 1537951) in space group Fm-3m.", "The magnetic order is undecided, since an order that lay near or below parallel spins in rougher runs has no final run on this structure. The values are for the lowest that has one.", "This is the lowest state found from 16 collinear starts. The list's distances and energies, per Pu, are from rougher runs with fewer k-points, on the structure to which parallel spins first relaxed. With the two compared states relaxed and with the full k-points, the best other state (spins opposed in half of the pairs at 3.60 Å and none at 4.13 Å) lies 31 meV per Pu higher. The list leaves out further states.", "Parallel spins end 147 meV per Pu lower from a later start than from their first one, which may come from another structure, other moments or another filling of the orbitals. Much of that gain may come from another filling of the f orbitals, and not from the atoms' moves.", "Another order, which lay 17.7 meV per Pu below parallel spins in the rougher runs, has no final run on this state's structure. So their lead may be smaller.", "Spin–orbit coupling takes the ground state's density of states at the Fermi level from 1.06 to 1.97 per eV per atom. So large a change may come from a sharp peak, and is then unreliable. The coupling's change in the states at the Fermi level is only rough, above all near a band's edge, since its tetrahedra aren't corrected for the bands' curvature."]}}